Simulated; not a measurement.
{"formula": "Zn2GeAs3", "space_group": "Cc", "property": "electric field gradients and quadrupole couplings", "method": {"name": "r²SCAN", "program": "dft", "known_error": "In our tests on 74 crystals, 83 quadrupole couplings of various elements lay typically 10% from the measured ones, and within 25% four times in five, though small ones can be far off."}, "notes": ["The gradients are for atoms at rest. Vzz is the tensor's principal value of largest size. A coupling is the size of eQVzz/h, for the isotope's tabulated quadrupole moment Q (Stone, IAEA, INDC(NDS)-0833, 2021). A site's number counts its element's sites in the structure's order."], "caution": "Some of these results are doubtful; see the notes after them.", "values": {"sites": {"Zn1": {"Vzz_1e21_V_per_m2": 1.16, "asymmetry": 0.73, "isotope": "67Zn", "quadrupole_coupling_size_MHz": 3.41, "highest_NQR_line_MHz": 0.943}, "Zn2": {"Vzz_1e21_V_per_m2": -0.79, "asymmetry": 0.69, "isotope": "67Zn", "quadrupole_coupling_size_MHz": 2.33, "highest_NQR_line_MHz": 0.65}, "Ge": {"Vzz_1e21_V_per_m2": -2.27, "asymmetry": 0.98, "isotope": "73Ge", "quadrupole_coupling_size_MHz": 10.7, "highest_NQR_line_MHz": 1.64}, "As1": {"Vzz_1e21_V_per_m2": -15.3, "asymmetry": 0.7, "Vzz_axis": "at 33° to its shortest bond (to Zn)", "isotope": "75As", "quadrupole_coupling_size_MHz": 115, "highest_NQR_line_MHz": 62.0}, "As2": {"Vzz_1e21_V_per_m2": 11.9, "asymmetry": 0.36, "Vzz_axis": "towards a neighbouring Ge", "isotope": "75As", "quadrupole_coupling_size_MHz": 89.6, "highest_NQR_line_MHz": 45.7}, "As3": {"Vzz_1e21_V_per_m2": 13.1, "asymmetry": 0.35, "Vzz_axis": "towards a neighbouring Ge", "isotope": "75As", "quadrupole_coupling_size_MHz": 98.7, "highest_NQR_line_MHz": 50.3}}}, "structure": {"cell": {"a": 6.929, "b": 12.002, "c": 6.826, "beta": 109.23}, "sites": [["Zn", "4a", 0, 0.0828, 0], ["Zn", "4a", 0.0071, 0.2507, 0.5], ["Ge", "4a", 0.0109, 0.4163, 0.0059], ["As", "4a", 0.3761, 0.083, 0.125], ["As", "4a", 0.3795, 0.2491, 0.6216], ["As", "4a", 0.3806, 0.4151, 0.1223]], "relaxed_in": "r²SCAN", "starting_structure": "a calculated one from the Alexandria database"}, "ground_state": {"method": "r²SCAN", "program": "dft", "energy_above_hull_meV_per_atom": 60, "magnetic_order": "none"}, "notes_on_the_results": {"notes": ["By Löwdin's projections, As1's p orbital along the axis of Vzz holds 1.53 electrons, and the two across it 1.16 each on average; As2's p orbital along the axis of Vzz holds 1.15 electrons, and the two across it 1.47 each on average; As3's p orbital along the axis of Vzz holds 1.14 electrons, and the two across it 1.48 each on average. These counts move charge from anions to cations, so they compare only between sites with like neighbours, and to about 0.03 electron. In our tests such counts followed large changes of a gradient, but not always those of about 10%.", "At Zn1, Zn2 and Ge, a coarser mesh of k-points may change the gradient by up to a quarter, or by 0.04 × 10²¹ V/m² where it is small.", "Where the asymmetry is near 1, Vzz's sign and axis say little."]}, "run_times": {"this_property": ["r²SCAN single point with electric field gradients, 2 runs (12 atoms): 29 s (336 k-points) and 46 s (810 k-points) on 16 vCPUs (AMD EPYC).", "r²SCAN single point (12 atoms, 336 k-points): 35 s on 16 vCPUs (AMD EPYC).", "Together these used 29 vCPU-minutes."]}}